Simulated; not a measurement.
{"formula": "YCuSe2", "space_group": "C2/m", "property": "doping limits", "method": {"name": "r²SCAN supercells of the charged native defects, at one k-point, corrected for their size, and set against HSE06's band edges", "program": "VASP 6.6.1, with our DFT code for the band edges and the permittivity, and pydefect 0.10.1 for the correction", "known_error": "Where two crystals' limits differed by 0.75 eV or more, the one with the lower value had reached the higher measured carrier density in 26 of 26 p-type pairs, mostly against three oxides, and 36 of 47 n-type ones, and in wide gaps the limits can be too hopeful by 0.7 eV or more."}, "notes": ["The limits are from vacancies of Y, Cu and Se; interstitial Y, Cu and Se; the antisites Se on Y, Se on Cu, Y on Se, Y on Cu, Cu on Se and Cu on Y. Net charges are in brackets, with any spin. With its electrons paired, each is taken at its usual charges, or, if it has none, at growing charges of both signs, up to one that is too great for it, and beyond 4 only as far as its ions' full charges lead. Unpaired electrons are tried where one of those states has a level for them. A listed state needn't be the defect's stable one anywhere in the gap, and at a high charge may include carriers that the host traps beside it. The supercell has 48 atoms, and its images lie 9.6 Å apart. There, at one mean-value k-point, away from Γ, VASP relaxed 79 defect structures with PBEsol, and then, with r²SCAN, each defect's best at each charge that it held. A relaxation stops, often at its first step in the second functional, once it is predicted to gain under 4 meV more in the first or 8 meV in the second, and that gain is counted. One that runs out of steps may have up to 50 meV left. The size correction (after Kumagai and Oba) uses a static permittivity of 11.2 to 15.9 by axis.", "A limit is the Fermi level at which the first of these native defects costs nothing, and says nothing of whether a dopant dissolves or is shallow.", "The remaining notes are on the crystal's structure and ground state.", "r²SCAN puts Cu's and Ag's filled d levels too high, so such a compound's gap is typically 0.6 to 1.1 eV too narrow, and can close."], "structure": {"cell": {"a": 14.556, "b": 4.07, "c": 7.088, "beta": 117.98}, "sites": [["Y", "4i", 0.2496, 0, 0.255], ["Cu", "4i", 0.0642, 0, 0.4056], ["Se", "4i", 0.1267, 0, 0.7954], ["Se", "4i", 0.3805, 0, 0.7058]], "relaxed_in": "r²SCAN", "starting_structure": "a guess, made by putting other elements into another crystal's structure, and relaxing or resizing it with learned potentials"}, "values": {"host_band_gap_eV": 1.97, "p_type_limit_above_valence_band_eV": 0.24, "n_type_limit_below_conduction_band_eV": 1.12, "growth_for_these_limits": "the only one that competing phases leave"}, "ground_state": {"method": "r²SCAN", "program": "our DFT code", "energy_above_hull_meV_per_atom": 3, "magnetic_order": "none"}, "notes_on_the_results": {"notes": ["Aligned by the mean electrostatic potential, HSE06's valence-band top lies 0.46 eV below r²SCAN's, and its conduction-band bottom 0.09 eV above r²SCAN's, whose gap is 1.42 eV with the supercell's settings. The chemical potentials are bounded by the crystal's competing phases, calculated in our DFT code with r²SCAN at 0 K. Any lower form of its own formula is ignored. These energies put the crystal 3 meV per atom above its competing phases of other formulas, which is within the functional's error, so it is taken as level with them, which narrows the chemical potentials' range or fixes them.", "p-type limit: 0.24 eV, counted from the valence-band top into the gap. With the Fermi level there, interstitial Cu (+) costs nothing. By HSE06's edges that is too near the edge to tell whether p-type doping is hindered. This is with chemical potentials, counted from the elements at 0 K, of −4.78 eV for Y, 0.00 eV for Cu and −0.48 eV for Se, in equilibrium with elemental Cu, solid Cu₃Se₂ from the Materials Project and solid Y₂Se₃ from the Materials Project.", "In that growth, with the Fermi level at the valence-band top, the formation energies, in the order in which the donors would pin it, are −0.24 eV for interstitial Cu (+), 0.76 eV for interstitial Y (3+), 1.34 eV for Y on Cu (2+), 2.18 eV for Cu on Se (3+), 1.64 eV for interstitial Y (2+, spin 1/2), 1.66 eV for the Se vacancy (2+), 4.33 eV for Y on Se (5+), 4.37 eV for Y on Se (4+, spin 1/2), 3.50 eV for Se on Cu (3+), 2.73 eV for Cu on Se (2+, spin 1/2), 4.32 eV for Y on Se (3+), 2.09 eV for Se on Y (+), 2.36 eV for Cu on Se (+), 4.91 eV for Y on Se (2+, spin 1/2), 2.75 eV for Y on Cu (+, spin 1/2), 2.78 eV for Se on Cu (+) and 5.87 eV for Y on Se (+). Where a defect costs more at a greater charge, by these energies it never takes that charge with the Fermi level in the gap. Interstitial Cu (+) has 4 Se at 2.44 to 2.48 Å.", "n-type limit: 1.12 eV, counted from the conduction-band bottom into the gap. With the Fermi level there, the Cu vacancy (−) costs nothing. This is in the same growth.", "In that growth, with the Fermi level at the conduction-band bottom, the formation energies, in the order in which the acceptors would pin it, are −1.12 eV for the Cu vacancy (−), −1.56 eV for Cu on Y (2−), −1.98 eV for the Y vacancy (3−), −0.28 eV for Cu on Y (−, spin 1/2), −0.40 eV for Se on Y (3−), 0.38 eV for Se on Y (2−, spin 1/2), 1.95 eV for interstitial Se (2−), 4.07 eV for Cu on Se (3−), 3.51 eV for Cu on Se (2−, spin 1/2), 1.80 eV for Se on Y (−), 2.29 eV for interstitial Se (−, spin 1/2), 3.42 eV for Cu on Se (−) and 7.27 eV for Y on Se (−). Where a defect costs more at a greater charge, by these energies it never takes that charge with the Fermi level in the gap. Around the Cu vacancy (−), its 4 nearest Se (at first 2.46 Å away) move by under 0.05 Å on average, and its nearest Cu (at first 2.76 Å away) moves by under 0.05 Å on average.", "Se on Y (3+), Se on Y (2+) and Se on Cu (2+) are left out, since each doesn't hold that charge here, and takes electrons from the valence band or from distant atoms. The Se vacancy (2−), the Se vacancy (−), Se on Y (5−), Se on Y (4−), Y on Se (3−) and Y on Se (2−) are left out, since each doesn't hold that charge here, and gives electrons to the conduction band or to distant atoms. Whether a defect holds a charge was tested only in PBEsol or r²SCAN, so a state that is left out might be held with the Fermi level between r²SCAN's band edge and HSE06's. The p-type limit lies beyond r²SCAN's own band edge, so such a state could pin the Fermi level sooner. A hole or an electron in a wide orbital that is made of a band's own states is taken to move with that band's edge from r²SCAN to HSE06. The formation energies above include that change, which is 0.09 eV for Y on Cu (+, spin 1/2) and 0.18 eV for Cu on Se (3−)."]}, "run_times": {"this_property": ["Our DFT code, r²SCAN single point (8 atoms, 48 k-points): 8 s on 4 vCPUs (Intel Xeon).", "Our DFT code, HSE06 single point with band energies (8 atoms, 108 k-points, bands at 2 k-points): 66 s on 16 vCPUs (AMD EPYC).", "Our DFT code, r²SCAN single point with band energies (8 atoms, 108 k-points, bands at 4 k-points): 11 s on 4 vCPUs (Intel Xeon).", "Our DFT code, r²SCAN DFPT Γ-point phonons, permittivity and Born charges with their ground state (8 atoms, 135 k-points, further k-points of its own for the field's response): 59 s on 16 vCPUs (AMD EPYC).", "pydefect, finite-size charge corrections, 109 runs: 1 to 4 s each on 4 vCPUs, summing to 4.1 min.", "Its runs, timed or not, include those on the perfect crystal, and any on an element, but not those behind its hull of competing phases."]}}